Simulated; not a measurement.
{"formula": "RbSmTe2", "space_group": "R-3m", "property": "infrared spectrum", "method": {"name": "r²SCAN+rVV10, from the harmonic vibrations at Γ and the Born charges, with the response to a field in r²SCAN", "program": "our DFT code", "known_error": "In our tests of r²SCAN on 200 measured infrared and Raman lines of 41 crystals, half of the frequencies were within 1.6% and nine in ten within 7%, soft ones worst, but no intensity was compared with a measurement; none of those tests used our PAW files with 4f in the core."}, "notes": ["By symmetry, the optical modes are A1g + Eg, seen in Raman spectra alone; and 2A2u + 2Eu, seen in infrared spectra alone.", "Only a few kinds of bond are examined in naming a mode's motion, so it may also stretch others.", "The lines are at their harmonic, transverse frequencies. Stability away from Γ wasn't calculated. Intensities are areas, averaged over directions and for a mole of the formula as it's written. A relative one has the largest as 100, and is null where symmetry forbids the line. Brackets give the direction of the field that is absorbed. Only the main shares of the kinetic energy are given.", "The values leave out spin–orbit coupling.", "The remaining notes are on the crystal's structure and ground state.", "Sm is calculated as trivalent, with its 4f electrons held in the core, so their moment and levels are left out. Its PAW file is pslibrary's, regenerated with an added f projector that was set by agreement with VASP.", "Sm's empty 4f level may really lie below the conduction band, and narrow the gap.", "The gap in r²SCAN+rVV10 is typically 20 to 30% too narrow, by our tests.", "With spin–orbit coupling a gap in r²SCAN+rVV10 is usually too narrow, so it needn't be nearer the real one than the gap without.", "The ground state's values with spin–orbit coupling are our DFT code's without it, plus the changes that VASP finds in r²SCAN, since our DFT code can't add it with our PAW files that hold 4f electrons in the core."], "caution": "The crystal's structure or ground state is in some doubt; see the notes after the results.", "structure": {"cell": {"a": 4.555, "c": 25.334}, "sites": [["Rb", "3a", 0, 0, 0], ["Sm", "3b", 0, 0, 0.5], ["Te", "6c", 0, 0, 0.2352]], "relaxed_in": "r²SCAN+rVV10", "starting_structure": "a calculated one from the Materials Project"}, "values": {"infrared_active_lines": 4, "strongest_line_cm-1": 105, "its_intensity_km_per_mol": 527, "total_intensity_km_per_mol": 635, "highest_polar_longitudinal_frequency_cm-1": 162, "lines": [{"frequency_cm-1": 68, "symmetry": "Eu (⊥ c)", "relative_intensity": 0, "raman_active": false, "kinetic_energy": "Rb 78%, Sm 19%"}, {"frequency_cm-1": 94, "symmetry": "Eg", "relative_intensity": null, "raman_active": true, "kinetic_energy": "Te 100%"}, {"frequency_cm-1": 99, "symmetry": "A2u (∥ c)", "relative_intensity": 12, "raman_active": false, "kinetic_energy": "Rb 81%, Te 16%"}, {"frequency_cm-1": 105, "symmetry": "Eu (⊥ c)", "relative_intensity": 100, "raman_active": false, "kinetic_energy": "Sm 50%, Te 45%", "motion": "stretches Sm–Te"}, {"frequency_cm-1": 118, "symmetry": "A1g", "relative_intensity": null, "raman_active": true, "kinetic_energy": "Te 100%"}, {"frequency_cm-1": 147, "symmetry": "A2u (∥ c)", "relative_intensity": 9, "raman_active": false, "kinetic_energy": "Sm 67%, Te 32%", "motion": "stretches Sm–Te"}]}, "ground_state": {"method": "r²SCAN+rVV10", "program": "our DFT code", "energy_above_hull_meV_per_atom": 0, "magnetic_order_without_4f_moments": "none"}, "notes_on_the_results": {"notes": ["The Born charges, as means over directions and each element's atoms, are 1.28 for Rb, 3.61 for Sm and −2.45 for Te. A line's dipole needn't follow from the mean Born charges, since their principal values run from 0.99 to 1.87 for Rb, from 1.71 to 4.56 for Sm and from −2.77 to −1.79 for Te.", "The remaining notes are on the crystal's structure and ground state.", "The ground state's band edges weren't searched for again with spin–orbit coupling, so its gap with that may be too wide."]}, "run_times": {"this_property": ["Our DFT code, r²SCAN+rVV10 finite-difference Γ-point phonons with their ground state (4 atoms, 108 k-points): 59 s on 16 vCPUs (AMD EPYC).", "Our DFT code, r²SCAN DFPT permittivity and Born charges with their ground state (4 atoms, 108 k-points, 864-point k-mesh for the field's response in a reduced basis, 1,176-point k-mesh for the sum of the electric susceptibility): 4.8 min on 4 vCPUs (AMD EPYC).", "Together these used 35 vCPU-minutes."]}}